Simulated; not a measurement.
{"formula": "WRu2", "space_group": "C2/m", "property": "electric field gradients and quadrupole couplings", "method": {"name": "r²SCAN", "program": "dft", "known_error": "In our tests on 74 crystals, 83 quadrupole couplings of various elements lay typically 10% from the measured ones, and within 25% four times in five, though small ones can be far off."}, "notes": ["The gradients are for atoms at rest. Vzz is the tensor's principal value of largest size. A coupling is the size of eQVzz/h, for the isotope's tabulated quadrupole moment Q (Stone, IAEA, INDC(NDS)-0833, 2021). A site's number counts its element's sites in the structure's order.", "Spin–orbit coupling is left out, which can move the gradients at and beside W. In our tests it moved some heavy elements' by next to nothing, and Bi's in Bi₂Se₃ by over half.", "We haven't compared a gradient at W with measurement, so the known error doesn't cover it."], "caution": "Some of these results are doubtful; see the notes after them.", "values": {"sites": {"W": {"Vzz_1e21_V_per_m2": -2.84, "asymmetry": 0.01}, "Ru1": {"Vzz_1e21_V_per_m2": 2.74, "asymmetry": 0.44, "Vzz_axis": "along b (towards a neighbouring Ru)", "isotope": "101Ru", "quadrupole_coupling_size_MHz": 30.5, "highest_NQR_line_MHz": 8.82}, "Ru2": {"Vzz_1e21_V_per_m2": 2.34, "asymmetry": 0.32, "Vzz_axis": "at 80° to its shortest bond (to W)", "isotope": "101Ru", "quadrupole_coupling_size_MHz": 26.0, "highest_NQR_line_MHz": 7.65}}}, "structure": {"cell": {"a": 9.983, "b": 2.747, "c": 6.497, "beta": 105.03}, "sites": [["W", "4i", 0.186, 0, 0.1522], ["Ru", "4i", 0.1369, 0, 0.5272], ["Ru", "4i", 0.466, 0, 0.1939]], "relaxed_in": "r²SCAN", "starting_structure": "a calculated one from the Alexandria database"}, "ground_state": {"method": "r²SCAN", "program": "dft", "energy_above_hull_meV_per_atom": 62, "magnetic_order": "none"}, "notes_on_the_results": {"notes": ["By Löwdin's projections, Ru1's d orbitals hold 7.24 electrons, and dxy + dx²−y² − (dxz + dyz)/2 − dz² is +0.05, with z along the axis of Vzz; Ru2's d orbitals hold 7.25 electrons, and dxy + dx²−y² − (dxz + dyz)/2 − dz² is +0.08, with z along the axis of Vzz. These counts move charge from anions to cations, so they compare only between sites with like neighbours, and to about 0.03 electron. A positive imbalance makes Vzz more positive, but uneven p orbitals, which aren't counted, often outweigh it.", "At W, a coarser mesh of k-points may change the gradient by up to a quarter, or by 0.04 × 10²¹ V/m² where it is small."]}, "run_times": {"this_property": ["r²SCAN single point with electric field gradients, 2 runs (6 atoms): 8 s (2,304 k-points) and 40 s (5,400 k-points) on 16 vCPUs (AMD EPYC).", "r²SCAN single point (6 atoms, 1,120 k-points): 45 s on 4 vCPUs (AMD EPYC).", "Together these used 16 vCPU-minutes."]}}